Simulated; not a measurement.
{"material": "amorphous SiO₂/largely crystalline HfO₂ with an oxide layer of 75% Gd and 25% Ba", "family": "dipole layers between amorphous silica and largely crystalline hafnia", "design": {"dopant": "Ba", "codopant": "Gd", "share": 75}, "added_cations_1e14_per_cm2": {"Ba": 1.81, "Gd": 5.44}, "method": "Learned potentials made this structure. NEP89 quenched the two films, and PET-MAD relaxed them, and then, with every mass set to 25 u, melted the middle of the stack at 5000 K, held it at 3200 K for 4.5 ps, cooled it to 1400 K in 9 ps and then to 100 K, and relaxed it. r²SCAN in VASP at 420 eV (PAW, Γ point, dipole correction) then relaxed it for up to 12 steps, towards 0.12 eV/Å. Atoms tagged 0 stayed where the potentials put them, and those tagged 2 moved as one body. A threshold shift is the vacuum step of a blank, which is the same stack with a layer of HfO₂, less this stack's. The learned potential is poor for open 4f shells, so it melted Y in place of Gd, and only the DFT relaxation tells the two apart. There Gd is trivalent, with its 4f electrons held in the core, so their levels are left out of the gap. Our DFT code has no PAW file of Eu, Gd or Yb with 4f in the core, so VASP calculated these cells. The undoped ones are our DFT code's.", "check_against_measurements": "This method missed its check: for six elements, differences between mean shifts were 0.32 V off, where 0.25 was allowed and predicting no change gives 0.44. That supports a large change's direction, and not its size. The other quantities are unchecked. No measured shift was compared for Ba. Measured with Gd alone, in other stacks: about −0.35 V from a cap of unknown dose, though +0.11 V without the gate's silicon overlayer (Caraveo-Frescas et al., Applied Physics Letters, 2012).", "limits": "There is no silicon channel, gate metal or fixed charge, and the layer was put at the interface by hand. The potentials have no explicit long-range electrostatics. PET-MAD's energies favour large dipoles more than r²SCAN's do, so it probably exaggerates differences between layers. The slab's free faces can set its gap. The melt's height is fixed by an assumed volume for each oxide, which the added thickness mostly repeats.", "note": "This is one small glass. Its step scatters from glass to glass by 0.6 to 1.2 V, depending on the layer, so only the mean of many is a prediction. A state's shares are of its weight inside VASP's PAW spheres, and another division would give other shares.", "zero_of_the_shifts": "The blank only adds HfO₂ to HfO₂, which should shift nothing, yet its vacuum step lies 0.26 ± 0.05 V from that of the stack with no layer, for an unknown cause. So the zero of these shifts is unsure by about that much, and those from the blank were mostly more negative than the measured ones.", "threshold_shift_of_all_cells_V": {"mean": -0.857, "standard_error": 0.074, "cells": 128, "mean_from_the_stack_with_no_layer": -0.592}, "r2SCAN": {"vacuum_step_hafnia_less_silica_eV": -1.415, "slab_gap_eV": 4.339, "highest_filled_state_shares": {"Si": 0.0, "O": 0.92, "Hf": 0.03, "Gd": 0.04, "Ba": 0.01}, "lowest_empty_state_shares": {"Si": 0.03, "O": 0.25, "Hf": 0.38, "Gd": 0.31, "Ba": 0.04}, "threshold_shift_V": -0.211, "largest_force_left_eV_per_angstrom": 2.14, "dopants": {"Ba": {"effective_coordination_number": 4.87, "oxygen_bond_angstrom": 2.736, "share_of_its_oxygens_on_Si": 0.7, "share_of_its_oxygens_on_Hf": 0.3}, "Gd": {"effective_coordination_number": 5.38, "oxygen_bond_angstrom": 2.292, "share_of_its_oxygens_on_Si": 0.46, "share_of_its_oxygens_on_Hf": 0.57}}, "Si_O_Si_bridges": 42, "oxygens_on_one_Si": 13, "O_O_bonds": 0}, "structure_from_the_learned_potentials": {"cell_angstrom": [10.5, 10.5, 29.0], "elements": "Si Si O O Si O O Si O Si Si Si O O O O Si Si O O O O Si O O O O O Si O Si O O O O O Si O Si O Si O O O O O O O O O Si O Si Si Si Si O Si O O O O O Si Si O O O O O O Si O O O O O O Hf O O O O O Hf O O Hf O Hf O O Hf O O O Hf Hf O Hf Hf O O Hf O O O O Hf Hf O Hf Hf Hf O O O O Hf O O O O O O O Hf O Hf Hf O O Hf O O O O Hf Hf Hf O Hf O O O O Gd Ba Ba Gd O O O O O O O Gd Gd Gd O Gd O", "tags": "1001111011100101110100101010010110101001110001111110100011100001001110101122122121122222211111211212222112122221212111122211111121222121212111221111111111111111111", "positions_angstrom": [[6.426, 3.473, 13.351], [10.06, 7.42, 6.144], [2.42, 7.739, 7.283], [3.685, 7.987, 9.564], [9.65, 10.257, 13.912], [0.629, 3.369, 9.41], [5.982, 5.956, 9.816], [6.4, 3.985, 6.691], [5.799, 10.289, 10.634], [2.728, 10.094, 16.474], [8.493, 1.5, 11.784], [7.18, 6.887, 5.838], [9.618, 8.591, 7.196], [4.239, 0.468, 12.687], [2.889, 2.609, 8.207], [0.697, 9.311, 9.578], [0.446, 3.439, 11.031], [7.25, 4.948, 9.381], [6.654, 5.325, 5.748], [10.34, 4.9, 11.416], [2.307, 5.9, 5.487], [6.117, 7.909, 5.108], [5.228, 4.779, 10.807], [0.992, 3.598, 6.681], [4.164, 4.012, 9.853], [8.722, 7.001, 5.279], [0.723, 6.635, 9.594], [6.251, 1.048, 8.255], [8.091, 9.01, 7.561], [5.204, 4.125, 12.395], [3.432, 8.661, 8.133], [1.992, 0.792, 10.499], [1.757, 3.293, 11.988], [0.709, 1.144, 8.128], [6.748, 3.89, 10.512], [4.889, 4.062, 7.26], [9.925, 6.116, 10.46], [2.571, 5.163, 7.962], [4.986, 8.916, 5.733], [2.057, 7.928, 11.536], [1.562, 0.134, 9.116], [8.718, 0.616, 14.982], [0.806, 8.001, 5.24], [0.138, 6.085, 6.905], [6.625, 2.439, 6.11], [5.559, 2.622, 14.482], [7.915, 1.283, 10.306], [7.329, 2.15, 12.787], [8.936, 0.086, 12.445], [8.623, 5.756, 9.625], [3.602, 7.523, 11.095], [2.778, 10.134, 8.126], [0.773, 8.011, 10.503], [1.266, 2.675, 8.016], [3.678, 4.028, 8.327], [6.469, 0.862, 6.63], [3.953, 5.973, 11.446], [5.271, 9.894, 12.129], [7.354, 4.604, 13.939], [7.447, 4.266, 7.89], [7.717, 10.283, 6.574], [4.834, 8.659, 7.339], [3.55, 8.438, 5.046], [6.893, 0.287, 9.558], [1.484, 5.181, 6.736], [7.299, 7.582, 7.324], [9.832, 2.41, 11.66], [7.77, 9.503, 9.057], [6.398, 9.654, 13.27], [5.354, 0.035, 5.705], [4.637, 8.377, 11.995], [2.321, 7.546, 5.668], [1.558, 0.725, 16.542], [0.619, 0.488, 13.804], [3.7, 4.448, 23.903], [6.146, 7.943, 23.951], [5.18, 1.125, 19.796], [6.465, 6.191, 22.138], [7.582, 0.943, 22.418], [4.106, 6.175, 14.623], [3.745, 6.188, 21.942], [3.017, 6.367, 18.086], [2.654, 7.964, 20.188], [8.999, 9.69, 21.942], [7.583, 4.442, 22.424], [8.953, 7.943, 23.899], [3.699, 0.944, 23.894], [2.334, 7.94, 22.42], [6.141, 0.938, 23.943], [1.332, 1.021, 18.574], [2.907, 9.828, 18.175], [2.212, 8.556, 16.186], [9.326, 9.671, 19.825], [5.52, 6.25, 18.428], [8.947, 0.945, 23.895], [0.346, 9.712, 18.379], [1.457, 8.025, 18.497], [10.247, 6.191, 23.528], [0.5, 6.557, 17.478], [2.334, 4.442, 22.425], [4.999, 9.689, 23.522], [6.464, 2.693, 22.136], [1.219, 9.692, 22.14], [6.666, 7.947, 18.46], [2.8, 2.99, 14.76], [6.144, 4.438, 23.954], [5.189, 7.968, 20.091], [8.993, 2.696, 21.942], [4.996, 6.189, 23.53], [2.331, 0.943, 22.423], [3.744, 2.699, 21.944], [9.156, 6.209, 19.843], [7.586, 7.94, 22.424], [3.926, 2.722, 19.885], [1.215, 6.19, 22.133], [7.876, 0.856, 20.306], [4.954, 4.352, 16.704], [7.885, 7.97, 20.258], [9.307, 2.778, 19.794], [8.951, 4.448, 23.9], [3.747, 9.688, 21.938], [1.214, 2.691, 22.133], [2.61, 0.96, 20.247], [7.9, 4.451, 20.284], [2.63, 4.488, 20.213], [0.286, 2.699, 18.096], [4.486, 6.311, 16.515], [10.448, 7.799, 19.891], [10.246, 9.69, 23.529], [4.119, 6.182, 19.87], [0.896, 7.939, 23.95], [0.89, 0.943, 23.952], [4.996, 2.691, 23.529], [10.377, 4.602, 19.755], [0.894, 4.439, 23.95], [7.986, 2.572, 18.32], [3.703, 7.942, 23.892], [4.163, 9.72, 19.821], [10.245, 2.692, 23.527], [4.199, 2.515, 16.089], [5.154, 4.251, 19.808], [6.795, 0.797, 18.519], [6.47, 9.69, 22.13], [8.993, 6.193, 21.942], [3.98, 0.314, 15.77], [8.06, 6.279, 18.194], [1.462, 4.583, 18.317], [6.6, 7.041, 13.709], [0.039, 2.635, 15.236], [0.572, 7.291, 15.313], [9.73, 8.689, 14.314], [5.977, 1.612, 16.873], [10.36, 1.015, 20.022], [8.056, 9.669, 18.24], [6.019, 7.573, 16.395], [9.882, 7.556, 11.305], [3.053, 2.632, 18.026], [2.85, 4.81, 13.425], [2.268, 1.199, 12.532], [6.744, 4.426, 18.27], [5.543, 9.651, 18.31], [6.544, 0.668, 14.785], [1.115, 5.457, 14.527]]}, "structure_after_r2SCAN": {"cell_angstrom": [10.5, 10.5, 29.0], "elements": "Si Si O O Si O O Si O Si Si Si O O O O Si Si O O O O Si O O O O O Si O Si O O O O O Si O Si O Si O O O O O O O O O Si O Si Si Si Si O Si O O O O O Si Si O O O O O O Si O O O O O O Hf O O O O O Hf O O Hf O Hf O O Hf O O O Hf Hf O Hf Hf O O Hf O O O O Hf Hf O Hf Hf Hf O O O O Hf O O O O O O O Hf O Hf Hf O O Hf O O O O Hf Hf Hf O Hf O O O O Gd Ba Ba Gd O O O O O O O Gd Gd Gd O Gd O", "tags": "1001111011100101110100101010010110101001110001111110100011100001001110101122122121122222211111211212222112122221212111122211111121222121212111221111111111111111111", "positions_angstrom": [[6.717, 3.661, 13.182], [10.06, 7.42, 6.144], [2.42, 7.739, 7.283], [3.612, 7.989, 9.575], [9.919, 10.51, 13.704], [0.657, 3.468, 9.342], [5.907, 5.992, 9.612], [6.4, 3.985, 6.691], [5.792, 10.334, 10.548], [3.228, 10.736, 16.175], [8.621, 1.565, 11.628], [7.18, 6.887, 5.838], [9.618, 8.591, 7.196], [4.642, 0.577, 12.868], [2.889, 2.609, 8.207], [0.781, 9.446, 9.765], [0.46, 3.59, 10.946], [7.249, 5.095, 9.29], [6.654, 5.325, 5.748], [10.196, 4.992, 11.253], [2.307, 5.9, 5.487], [6.117, 7.909, 5.108], [5.304, 4.852, 10.763], [0.992, 3.598, 6.681], [4.215, 4.015, 9.858], [8.722, 7.001, 5.279], [0.705, 6.786, 9.524], [6.251, 1.048, 8.255], [8.091, 9.01, 7.561], [5.346, 4.16, 12.357], [3.432, 8.661, 8.133], [2.199, 0.944, 10.484], [1.791, 3.613, 11.87], [0.709, 1.144, 8.128], [6.883, 4.104, 10.529], [4.889, 4.062, 7.26], [9.88, 6.227, 10.297], [2.571, 5.163, 7.962], [4.986, 8.916, 5.733], [2.021, 7.775, 11.606], [1.649, 0.225, 9.163], [8.825, 0.706, 14.735], [0.806, 8.001, 5.24], [0.138, 6.085, 6.905], [6.625, 2.439, 6.11], [6.151, 2.895, 14.548], [7.987, 1.314, 10.181], [7.453, 2.24, 12.587], [9.132, 0.148, 12.243], [8.576, 5.999, 9.435], [3.594, 7.565, 11.109], [2.778, 10.134, 8.126], [0.781, 8.073, 10.555], [1.266, 2.675, 8.016], [3.678, 4.028, 8.327], [6.469, 0.862, 6.63], [4.094, 6.042, 11.436], [5.396, 9.888, 12.051], [7.695, 4.867, 13.531], [7.447, 4.266, 7.89], [7.717, 10.283, 6.574], [4.834, 8.659, 7.339], [3.55, 8.438, 5.046], [6.93, 0.298, 9.522], [1.484, 5.181, 6.736], [7.299, 7.582, 7.324], [9.932, 2.498, 11.554], [7.784, 9.486, 9.063], [6.668, 9.502, 12.967], [5.354, 0.035, 5.705], [4.474, 8.559, 11.979], [2.321, 7.546, 5.668], [2.056, 1.344, 16.086], [0.812, 0.866, 13.551], [4.132, 5.132, 23.364], [6.578, 8.626, 23.412], [5.598, 1.68, 19.625], [6.897, 6.874, 21.6], [8.014, 1.626, 21.879], [3.513, 6.956, 14.404], [4.177, 6.871, 21.403], [3.345, 7.106, 17.598], [3.052, 8.618, 19.738], [9.431, 10.374, 21.403], [8.015, 5.125, 21.886], [9.385, 8.626, 23.36], [4.131, 1.627, 23.355], [2.766, 8.623, 21.881], [6.573, 1.622, 23.404], [1.744, 1.703, 18.14], [3.281, 10.51, 17.849], [2.82, 9.197, 15.852], [9.719, 10.349, 19.296], [5.813, 6.93, 17.735], [9.379, 1.628, 23.356], [0.737, 10.403, 17.893], [1.828, 8.726, 18.091], [10.679, 6.874, 22.988], [0.854, 7.332, 17.038], [2.766, 5.125, 21.886], [5.431, 10.372, 22.983], [6.896, 3.376, 21.597], [1.651, 10.375, 21.601], [7.009, 8.636, 17.926], [3.243, 3.138, 14.277], [6.576, 5.121, 23.415], [5.592, 8.6, 19.494], [9.425, 3.379, 21.403], [5.428, 6.873, 22.991], [2.763, 1.626, 21.884], [4.176, 3.382, 21.405], [9.513, 6.901, 19.272], [8.018, 8.624, 21.885], [4.413, 3.362, 19.313], [1.647, 6.874, 21.594], [8.307, 1.606, 19.836], [4.923, 5.178, 15.895], [8.255, 8.656, 19.722], [9.741, 3.482, 19.247], [9.383, 5.132, 23.361], [4.179, 10.372, 21.399], [1.646, 3.375, 21.594], [3.021, 1.704, 19.759], [8.294, 5.119, 19.71], [3.054, 5.147, 19.645], [0.635, 3.302, 17.6], [4.651, 7.193, 15.952], [10.806, 8.493, 19.419], [10.678, 10.373, 22.99], [4.482, 6.796, 19.313], [1.328, 8.622, 23.411], [1.322, 1.626, 23.413], [5.428, 3.374, 22.99], [10.726, 5.326, 19.038], [1.326, 5.122, 23.411], [8.475, 3.186, 17.734], [4.135, 8.625, 23.354], [4.602, 10.368, 19.379], [10.677, 3.375, 22.988], [4.547, 3.15, 15.824], [5.561, 4.994, 19.323], [7.143, 1.561, 18.247], [6.902, 10.373, 21.592], [9.425, 6.876, 21.403], [4.603, 0.935, 15.67], [8.386, 7.037, 17.627], [1.814, 5.248, 17.548], [8.057, 7.36, 13.418], [0.021, 2.982, 15.028], [1.366, 7.609, 14.898], [10.204, 8.947, 14.07], [5.926, 3.004, 17.404], [10.76, 1.694, 19.541], [8.402, 10.418, 17.788], [6.196, 8.486, 15.779], [9.839, 7.601, 11.283], [3.29, 3.291, 17.578], [3.068, 4.998, 13.308], [2.664, 1.567, 12.527], [7.052, 5.022, 17.692], [5.944, 10.43, 17.824], [6.551, 0.578, 14.468], [1.47, 5.519, 14.842]]}, "run_times": ["melt and quench of 2 cells with the learned potential PET-MAD, 64 runs (163 atoms): 2,073 to 5,103 s each on 4 vCPUs (AMD EPYC, Intel Xeon).", "r²SCAN relaxation in VASP, 128 runs (163 atoms): 1,079 to 4,768 s each on 16 vCPUs (AMD EPYC, Intel Xeon).", "HSE06 single point in VASP, 4 runs (163 atoms): 1,829 to 2,457 s each on 16 vCPUs (AMD EPYC, Intel Xeon)."]}